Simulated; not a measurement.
{"guest": "W", "face": "RuAl(110)", "about": "W in place of Al, from the face inwards. That bears on whether it gathers at the face of a growing film of RuAl, or is buried in it. The face was cut from the crystal with a = 2.99 Å, with Al and Ru outermost. In r²SCAN+rVV10 a thinner clean slab has a lower magnetic state, which isn't used.", "method": "Plane-wave PAW DFT in VASP 6.6.1, with its usual datasets at 450 eV. rev-vdW-DF2 made the structures, from the proposals of the learned potential PET-MAD. RPBE, BEEF-vdW and r²SCAN+rVV10 are single points on those, with all lengths scaled to each one's own lattice. The face is an ideal one, in a small cell with no other defect, and energies are electronic unless they say otherwise. The slab is Al36Ru36, 10.6 Å thick with its lowest 24 atoms held, in a cell of 0.76 nm² by 24.1 Å. Its k-mesh is 3×3 for structures and 4×4 shifted for energies, which are extrapolated from a Gaussian smearing of 0.2 eV, and have a dipole correction. The slab's runs have no spin, and each state was tested for a magnet from one start in rev-vdW-DF2. Against rev-vdW-DF2's, lengths are +1.0% in RPBE, +0.6% in BEEF-vdW, -0.4% in r²SCAN+rVV10. The guest is counted from solid W, and the atom that it replaces from solid Al, which needn't be in equilibrium with this compound.", "search": "One Al atom was replaced in each of 3 of its planes. At each site, PET-MAD relaxed 32 starts up to 1.5 Å off the site, and DFT the lowest one or two that stayed within 2.4 Å of it and left the other atoms on theirs. Any structure in which whole planes of the film had slid was set aside, even if lower, since these values are for the unfaulted film. The guest may be lower between the atoms, on top of the face, or where a neighbour has filled the site, none of which is sought here, and nor is any barrier.", "known_errors": ["Our check against measurements, mostly quoted ones, had only lone atoms in pure metals, with no halogen and only two on a lattice site. It added the interstitials' zero-point energies. For the deepest H's energy against the enthalpy of solution in the bulk, in 14 cases (H), rev-vdW-DF2 was off by a mean 0.11 eV (24% of their mean size), and by 21% in the changes between them, which met our mark. The first figure is 42% in RPBE, 52% in BEEF-vdW and 23% in r²SCAN+rVV10. For the face's state against the deepest, beside the enthalpy of segregation, in 15 cases (C, S, Si and H), rev-vdW-DF2 was off by a mean 0.29 eV (23% of their mean size), and by 56% in the changes between them, which missed our mark. The first figure is 25% in RPBE, 25% in BEEF-vdW and 30% in r²SCAN+rVV10. Those on a lattice site were off by 0.70 eV (50%) and 0.75 eV (79%), against measurements that we had marked beforehand as weak.", "In random samples, the differences between a case's states and tops moved by a mean 0.01 eV (1% of their mean size) and at most 0.10 eV, in 174 cases, with two more k-points each way in rev-vdW-DF2. Lone atoms' formation energies then moved by a mean 0.01 eV (1% of their mean size) and at most 0.14 eV, in 171 cases. The Bader charges' grid wasn't tested.", "Our DFT code, a second code with its own datasets, differed on the energies between states and tops by a mean 0.02 eV (1% of their mean size) and at most 0.14 eV, in 122 cases, and in r²SCAN+rVV10 by a mean 0.02 eV (1% of their mean size) and at most 0.15 eV, in 122 cases. It didn't repeat the formation energies.", "On lattice sites, a larger slab moved those differences in rev-vdW-DF2 by a mean 0.11 eV (13% of their mean size) and at most 0.53 eV, in 18 cases, and the formation energies by a mean 0.09 eV (5% of their mean size) and at most 0.59 eV, in 20 cases.", "Between the atoms, a larger slab moved those differences in rev-vdW-DF2 by a mean 0.08 eV (4% of their mean size) and at most 0.37 eV, in 9 cases, and the formation energies by a mean 0.05 eV (4% of their mean size) and at most 0.20 eV, in 9 cases.", "With three times the starts, on the same potential, 1 of 119 states and 1 of 15 tops were new or over 0.05 eV lower."], "sites": [{"site_under_the_outermost_atoms_Å": 0.0, "the_guest_lies": "in the site", "formation_energy_eV": {"rev-vdW-DF2": 1.0, "RPBE": 0.95, "BEEF-vdW": 1.08, "r²SCAN+rVV10": 1.08, "range": "0.13 eV, 13% of their mean size", "signs": "agree"}, "energy_over_that_at_4.2_Å_eV": {"rev-vdW-DF2": 0.69, "RPBE": 0.67, "BEEF-vdW": 0.69, "r²SCAN+rVV10": 0.79, "range": "0.12 eV, 17% of their mean size", "signs": "agree"}, "in_rev-vdW-DF2": {"move_off_the_site_Å": 0.07, "height_over_the_clean_face's_outermost_atoms_Å": -0.07, "nearest_neighbours_Å": {"Ru": [2.52, 2.52, 2.56, 2.56, 2.57, 2.57], "Al": [2.97, 2.97, 3.01, 3.02]}, "bader_charge_e": 0.6, "largest_move_of_a_film_atom_Å": 0.1, "it_and_its_neighbours_Å": "W 0.00 0.00 -0.07; Ru -0.50 1.42 -2.10; Ru 0.50 -1.42 -2.10; Ru 1.45 2.11 -0.01; Ru -1.45 -2.11 -0.01; Ru 2.47 -0.72 -0.01; Ru -2.47 0.72 -0.01; Al -2.01 -0.71 -2.14; Al 2.01 0.71 -2.14; Al -1.01 2.83 0.09; Al 1.01 -2.83 0.09"}}, {"site_under_the_outermost_atoms_Å": 2.1, "the_guest_lies": "in the site", "formation_energy_eV": {"rev-vdW-DF2": 0.28, "RPBE": 0.27, "BEEF-vdW": 0.37, "r²SCAN+rVV10": 0.28, "range": "0.10 eV, 33% of their mean size", "signs": "agree"}, "energy_over_that_at_4.2_Å_eV": {"rev-vdW-DF2": -0.02, "RPBE": -0.02, "BEEF-vdW": -0.02, "r²SCAN+rVV10": -0.01, "range": "0.01 eV, of values near zero", "signs": "too near zero to tell"}, "in_rev-vdW-DF2": {"move_off_the_site_Å": 0.08, "height_over_the_clean_face's_outermost_atoms_Å": -2.04, "nearest_neighbours_Å": {"Ru": [2.56, 2.56, 2.6, 2.6, 2.6, 2.6, 2.65, 2.65], "Al": [2.99, 2.99, 3.0, 3.0, 3.04, 3.04]}, "bader_charge_e": 0.82, "largest_move_of_a_film_atom_Å": 0.07, "it_and_its_neighbours_Å": "W 0.00 0.00 -2.04; Ru 0.50 -1.43 0.02; Ru -0.50 1.43 0.02; Ru -1.50 -2.12 -2.10; Ru 1.50 2.12 -2.10; Ru -2.51 0.70 -2.10; Ru 2.51 -0.70 -2.10; Ru 0.50 -1.41 -4.22; Ru -0.50 1.41 -4.22; Al 1.99 0.70 0.07; Al -1.99 -0.70 0.07; Al -1.00 2.82 -2.11; Al 1.00 -2.82 -2.11; Al -2.00 -0.71 -4.22; Al 2.00 0.71 -4.22"}}, {"site_under_the_outermost_atoms_Å": 4.2, "the_guest_lies": "in the site", "formation_energy_eV": {"rev-vdW-DF2": 0.31, "RPBE": 0.29, "BEEF-vdW": 0.39, "r²SCAN+rVV10": 0.29, "range": "0.10 eV, 31% of their mean size", "signs": "agree"}, "in_rev-vdW-DF2": {"move_off_the_site_Å": 0.01, "height_over_the_clean_face's_outermost_atoms_Å": -4.21, "nearest_neighbours_Å": {"Ru": [2.6, 2.6, 2.6, 2.6, 2.6, 2.6, 2.6, 2.6], "Al": [3.0, 3.0, 3.01, 3.01, 3.01, 3.01]}, "bader_charge_e": 0.79, "largest_move_of_a_film_atom_Å": 0.07, "it_and_its_neighbours_Å": "W 0.00 0.00 -4.21; Ru 1.49 2.12 -4.21; Ru -1.49 -2.12 -4.21; Ru 0.50 -1.42 -2.09; Ru -0.50 1.42 -2.09; Ru -2.50 0.71 -4.21; Ru 2.50 -0.71 -4.21; Ru 0.50 -1.42 -6.33; Ru -0.50 1.42 -6.33; Al 2.01 0.71 -2.09; Al -2.01 -0.71 -2.09; Al -1.01 2.83 -4.20; Al 1.01 -2.83 -4.20; Al -2.00 -0.71 -6.35; Al 2.00 0.71 -6.35"}}], "run_times": ["rev-vdW-DF2 single points on a crystal at several volumes in VASP, 3 runs (1 to 2 atoms): 364 to 403 s each on 16 vCPUs (AMD EPYC).", "RPBE single points on a crystal at several volumes in VASP, 3 runs (1 to 2 atoms): 19 to 29 s each on 16 vCPUs (AMD EPYC).", "BEEF-vdW single points on a crystal at several volumes in VASP, 3 runs (1 to 2 atoms): 228 to 378 s each on 16 vCPUs (AMD EPYC, Intel Xeon).", "r²SCAN+rVV10 single points on a crystal at several volumes in VASP, 3 runs (1 to 2 atoms): 94 to 100 s each on 16 vCPUs (AMD EPYC).", "a search with the learned potential PET-MAD, 4 runs (72 atoms): 43 to 56 s each on 16 vCPUs (AMD EPYC).", "rev-vdW-DF2 relaxation of a slab in VASP, with the learned potential PET-MAD choosing the steps, 5 runs (72 atoms): 670 to 1,044 s each on 16 vCPUs (AMD EPYC, Intel Xeon).", "rev-vdW-DF2 single point on a slab in VASP, with Bader's charges by critic2, 4 runs (72 atoms): 629 to 1,077 s each on 16 vCPUs (AMD EPYC, Intel Xeon).", "RPBE, BEEF-vdW and r²SCAN+rVV10 single points on a slab in VASP, 4 runs (72 atoms): 2,503 to 5,482 s each on 16 vCPUs (AMD EPYC, Intel Xeon).", "rev-vdW-DF2 test for spin in VASP, 4 runs (72 atoms): 1,510 to 2,730 s each on 16 vCPUs (AMD EPYC, Intel Xeon)."]}